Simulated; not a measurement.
{"formula": "AsSF", "space_group": "P2_1/m", "property": "point defect", "of": {"defect": "interstitial F"}, "method": {"name": "DD-RSH-CAM supercell at one k-point, with the atoms held where r²SCAN+rVV10 left them after a search in PBEsol, and corrected for its size", "program": "VASP 6.6.1, with our DFT code for the band gap and the permittivities, and pydefect 0.10.1 for the correction"}, "notes": ["Charges from +1 to −1 were calculated, in a supercell of 48 atoms whose images lie 10.4 Å apart. There, at one mean-value k-point, away from Γ, VASP relaxed nine defect structures with PBEsol, and then, with r²SCAN+rVV10, the best at each charge that the defect held. A relaxation stops, often at its first step in the second functional, once it is predicted to gain under 4 meV more in the first or 8 meV in the second, and that gain is counted. One that runs out of steps may have up to 50 meV left. The size correction (after Kumagai and Oba) uses a static permittivity of 3.9 to 9.7 by axis.", "VASP then ran DD-RSH-CAM on four of the defect's structures and on the perfect cell, with the atoms held. Those are the states that were stable in r²SCAN or might become so, and the hybrid hasn't tested any other charge. The valence-band top is the perfect cell's highest level, moved by r²SCAN's step from its k-point to the true top, and the gap of 4.2 eV is DD-RSH-CAM's by our DFT code. DD-RSH-CAM's share of exact exchange falls from 100% at short range to 22% at long range, which is the inverse of the crystal's electronic permittivity, and is half way between at 0.4 Å.", "Only its likeliest places were calculated, so a lower one may have been missed. Only the nearest neighbours are listed, so longer bonds may be left out.", "In our tests on seven alkali halides, DD-RSH-CAM's gap was within 0.45 eV of the measured one in five, and 0.8 and 1.3 eV too wide in the two fluorides. So this gap may be too wide, and levels may lie nearer one edge or both than is given.", "The remaining notes are on the crystal's structure and ground state.", "The gap in r²SCAN+rVV10 is typically 20 to 30% too narrow, by our tests."], "caution": "Some of these results are doubtful; see the notes after them.", "values": {"host_band_gap_eV": 4.24, "stable_charges": [1, -1], "transition_levels": [{"charges": "+1/-1", "above_valence_band_eV": 1.79, "below_conduction_band_eV": 2.45}]}, "structure": {"cell": {"a": 4.668, "b": 3.266, "c": 8.117, "beta": 92.7}, "sites": [["As", "2e", 0.2366, 0.25, 0.1702], ["S", "2e", 0.764, 0.25, 0.6393], ["F", "2e", 0.6166, 0.25, 0.1407]], "relaxed_in": "r²SCAN+rVV10", "starting_structure": "a calculated one from the Alexandria database"}, "ground_state": {"method": "r²SCAN+rVV10", "program": "our DFT code", "energy_above_hull_meV_per_atom": 54, "magnetic_order": "none"}, "notes_on_the_results": {"notes": ["As the Fermi level rises through the gap, the defect's charge goes from +1 to −1. (+1/−1) lies 1.79 eV above the valence-band top and 2.45 eV below the conduction-band bottom. It takes more than one electron at once (negative U), and there the charge 0 lies 0.11 eV higher.", "Counting from the valence-band top, the study from r²SCAN+rVV10's energies, in HSE06's gap of 3.4 eV, has (+1/0) unsettled at 0.92 eV; (0/−1) at 1.14 eV. That puts (0/−1) 2.31 eV below HSE06's conduction-band bottom. That study's energy at a charge of 0 isn't plain r²SCAN's, whose self-interaction tends to spread a carrier. The trapped hole's energy is taken from its orbital, as calculated in the same structure without that carrier.", "At a charge of −1, it has 1 As at 1.78 Å, and one S atom has moved 0.8 Å away from it. At a charge of +1, it has 1 As at 1.70 Å, and one F atom has moved 1.1 Å off its site.", "At a charge of 0, DD-RSH-CAM leaves a force of 1.6 eV/Å, net of any in the perfect cell, on an atom of a localised state that misses being stable by 0.11 eV, so that state might gain up to some tenths of an eV by relaxing. With self-interaction taken out, the study in r²SCAN traps a hole 1.14 eV from the valence-band top, at a charge of 0. Methods can differ by half an eV or more on such a carrier, even on one structure.", "At a charge of +1 at least one starting structure didn't settle, or rearranged the whole cell, and is left out.", "The remaining notes are on the crystal's structure and ground state.", "The crystal's relaxation began in space group P-1 with 6 atoms in the primitive cell, and ended within 0.03 Å of the higher symmetry of space group P2_1/m.", "Started from a learned potential's guess instead, DFT relaxes the crystal into another form, with space group C2/m and 20.57 Å³ per atom, which is 5 meV per atom lower."], "on_the_method": {"known_error": "This sort of defect wasn't checked systematically, but donors' levels deeper than 0.1 eV were 0.4 eV from measured ones on average, and anion vacancies' 0.2 eV."}}, "run_times": {"this_property": ["Our DFT code, r²SCAN DFPT permittivity and Born charges with their ground state (6 atoms, 120 k-points, further k-points of its own for the field's response): 18 s on 16 vCPUs (AMD EPYC).", "Our DFT code, RPA@r²SCAN dielectric matrix at one q-point with its ground state (6 atoms, 4 k-points, 1,110 empty bands, 150 eV screening cutoff): 9 s on 16 vCPUs (Intel Xeon).", "Our DFT code, DD-RSH-CAM single point (6 atoms, 80 k-points): 62 s on 16 vCPUs (AMD EPYC).", "Our DFT code, DD-RSH-CAM's screened stand-in single point with band energies (6 atoms, 80 k-points, bands at 6 k-points): 1.7 min on 16 vCPUs (Intel Xeon).", "Our DFT code, r²SCAN single point, 2 runs (6 atoms): 9 s (80 k-points) and 17 s (324 k-points) on 4 vCPUs (AMD EPYC).", "Our DFT code, r²SCAN single point with band energies, 3 runs (6 atoms, 80 k-points): from 10 s (bands at 75 k-points) to 12 s (bands at 60 k-points) on 4 vCPUs (AMD EPYC), summing to 33 s.", "Our DFT code, HSE06 single point with band energies (6 atoms, 80 k-points, bands at 6 k-points): 47 s on 16 vCPUs (AMD EPYC).", "Our DFT code, r²SCAN single point with band energies (6 atoms, 144 k-points, bands at 4 k-points): 13 s on 4 vCPUs (Intel Xeon).", "Our DFT code, r²SCAN DFPT Γ-point phonons, permittivity and Born charges with their ground state (6 atoms, 120 k-points, further k-points of its own for the field's response): 19 s on 16 vCPUs (AMD EPYC).", "pydefect, finite-size charge corrections, 17 runs: 1 to 3 s each on 4 vCPUs (AMD EPYC), summing to 31 s.", "Its runs, timed or not, include those on the perfect crystal, and the semilocal search for the defect's structures."]}}